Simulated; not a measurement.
{"formula": "LiSr4Si4N8F", "space_group": "P4nc", "property": "refractive index and optical absorption", "method": {"name": "r²SCAN by independent particles, moved to HSE06's gap, without excitons, local fields, phonons or spin–orbit coupling", "program": "dft", "known_error": "In our tests on 54 crystals with direct gaps over 1.2 eV, it missed the refractive index measured below the gap by 3% on average, while Abbe numbers were about a quarter too high, and absorption near the edge was often only half the measured."}, "notes": ["The onsets share the error of HSE06's gap. In our tests on 150 semiconductors to which it gave 1 to 4 eV, HSE06 missed the measured gap by 0.3 eV on average, and was up to about 1 eV too narrow in ionic ones.", "The remaining notes are on the crystal's structure and ground state.", "The gap in r²SCAN is typically 20 to 30% too narrow, by our tests."], "values": {"refractive_index_at_long_wavelengths": 2.0, "electronic_permittivity": 4.02, "refractive_index_at_589_nm": 2.05, "birefringence_at_long_wavelengths": 0.002, "birefringence_at_589_nm": 0.003, "abbe_number": 31, "onset_of_direct_absorption_at_1_per_μm_eV": 4.24, "onset_above_band_gap_eV": 0.71, "onset_of_direct_absorption_at_10_per_μm_eV": 5.28, "direct_absorption_at_589_nm_per_μm": 0, "efficiency_of_an_ideal_solar_cell_0.5_μm_thick_by_direct_absorption_percent": 0.1}, "structure": {"cell": {"a": 9.319, "c": 5.5}, "sites": [["Li", "2a", 0, 0, -0.0009], ["Sr", "8c", 0.0561, 0.2667, 0.4102], ["Si", "8c", 0.1196, 0.7702, 0.9077], ["N", "8c", 0.0644, 0.2085, 0.9142], ["N", "8c", 0.1729, 0.675, 0.6568], ["F", "2a", 0, 0, 0.371]], "relaxed_in": "r²SCAN", "starting_structure": "a calculated one from the Materials Cloud three-dimensional crystals database, as copied in the data set Massive Atomic Diversity"}, "ground_state": {"method": "r²SCAN", "program": "dft", "energy_above_hull_meV_per_atom": 0, "magnetic_order": "none"}, "notes_on_the_results": {"notes": ["Every transition is moved up by 0.79 eV, which makes the least direct gap 3.53 eV, as in HSE06. That is also its band gap.", "The transition across r²SCAN's least direct gap, at Γ, is forbidden or nearly so: its Kane energy 2|p|²/m is under 0.01 eV. The first transition at that point whose mean Kane energy is 1 eV or more lies 1.57 eV higher.", "Direct absorption that is under 1 per μm, but can still matter in a thick piece, begins at the least direct gap of 3.53 eV.", "Some polarisation reaches 1 per μm at 4.01 eV, and each has done so by 4.23 eV. But they don't all reach it at once until 5.04 eV. By axis, it is first reached at 4.23 eV across c and 4.01 eV along c.", "Up to 11 eV, the mean ε₂, smoothed, has peaks of 4.0 at 6.6 eV and 4.9 at 9.6 eV."]}, "run_times": {"this_property": ["HSE06 single point with band energies (36 atoms, 36 k-points, bands at 4 k-points): 54 s on 16 vCPUs (AMD EPYC).", "r²SCAN single point with independent-particle optics, 2 runs (36 atoms, 45 k-points): 61 s (1 k-point for the optics, 96 empty bands) and 11 min (144 empty bands) on 4 vCPUs (AMD EPYC).", "Together these used 64 vCPU-minutes."]}}